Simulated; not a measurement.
{"formula": "Zn3(AsO4)2·8H2O", "space_group": "C2/m", "property": "relaxed structure and formation energy", "method": {"name": "r²SCAN+rVV10", "program": "dft", "known_error": "On layered crystals in our tests, it missed measured formation enthalpies by 0.08 eV per atom and volumes by 1.9% on average. Its competing phases and elements may have used any of our builds. Put on one zero, their energies agreed within 0.13 meV per atom in nine of ten, but about one magnetic run in fifty ended in another state."}, "notes": ["The hull is built from a list of measured and predicted phases of these elements, in the same method. Most of those were relaxed by a learned potential and then loosely by DFT, which in a few left the potential's cell as it was.", "The formation energy leaves out zero-point energy, which matters with so much hydrogen.", "A label such as Zn1 counts that element's sites, in the structure's order.", "The gap in r²SCAN+rVV10 is typically 20 to 30% too narrow, by our tests."], "caution": "Some of these results are doubtful; see the notes after them.", "values": {"formation_energy_eV_per_atom": -1.261, "energy_above_hull_meV_per_atom": 0, "cohesive_energy_eV_per_atom": 3.81, "band_gap_eV": 3.98, "gap_is_direct": false, "least_direct_gap_eV": 4.18, "density_g_per_cm3": 3.39, "volume_Å3_per_atom": 8.19, "magnetic_order": "none", "dimensions_of_bonding": 2, "is_polar": false, "nearest_neighbours_Å": {"H–O": 0.98, "As–O": 1.69, "Zn–O": 2.02}, "neighbours": {"Zn1": "6 O (2 at 2.02 and 4 at 2.16 Å) [ZnO₆ octahedron, angles 87 to 93°]", "Zn2": "6 O (4 at 2.08 and 2 at 2.11 Å) [ZnO₆ octahedron, angles 84 to 93°]", "H1 and H3": "1 O at 0.98 Å, facing 1 O at 1.81 to 1.84 Å (O–H···O 160 to 168°)", "H2 and H4": "1 O at 0.99 Å, facing 1 O at 1.71 to 1.73 Å (O–H···O 160 to 167°)", "As": "4 O (3 at 1.69 and 1 at 1.71 Å) [AsO₄ tetrahedron, angles 106 to 117°]", "O1": "2 H at 1.71 Å (bonded to other atoms), 1 As at 1.71 Å and 1 Zn at 2.02 Å (As–O–Zn 120°)", "O2": "1 As at 1.69 Å and 2 Zn at 2.08 Å", "O3 and O4": "2 H at 0.98 to 0.99 Å (105 to 108° apart) and 1 Zn at 2.08 to 2.16 Å", "O5": "1 As at 1.69 Å and 1 Zn at 2.11 Å (As–O–Zn 119°)"}, "shortest_distances_of_other_pairs_Å": {"Zn–Zn": 3.09}, "lowest_mixture_of_other_formulas": [{"formula": "Zn3(AsO4)2·4H2O", "space_group": "P-1", "share_of_atoms": 0.676, "formation_energy_eV_per_atom": -1.343, "structure_is_from": "the Materials Project"}, {"formula": "H2O", "space_group": "R-3", "share_of_atoms": 0.324, "formation_energy_eV_per_atom": -1.067, "structure_is_from": "the Materials Project"}], "energy_above_that_mixture_meV_per_atom": -8}, "measured": ["Measured at an unlisted temperature: a = 10.241 Å, b = 13.405 Å, c = 4.757 Å and β = 105.21° (Hill, American Mineralogist 64, 376, 1979; COD 9000698). The relaxed volume is 3.8% smaller. In the measured cell, the relaxed fractional coordinates put every atom but H within 0.08 Å of its measured place, and every H within 0.38 Å. A measured place of H is often rough, above all where it was found with X-rays, which hardly see H and put it too near the atom that it is bonded to.", "Measured: density 3.31 g/cm³ (köttigite).", "Measured: density 3.33 g/cm³ (monoclinic, 298 K).", "Measured: density 3.33 g/cm³ (köttigite, measured specific gravity)."], "structure": {"cell": {"a": 10.18, "b": 13.063, "c": 4.724, "beta": 105.2}, "sites": [["Zn", "2a", 0, 0, 0], ["Zn", "4g", 0, 0.3816, 0], ["H", "8j", 0.0346, 0.2132, 0.2813], ["H", "8j", 0.1224, 0.083, 0.64], ["H", "8j", 0.1261, 0.2965, 0.4869], ["H", "8j", 0.1879, 0.1322, 0.9509], ["As", "4i", 0.315, 0, 0.3742], ["O", "4i", 0.1474, 0, 0.3804], ["O", "4i", 0.4063, 0, 0.7279], ["O", "8j", 0.0992, 0.1176, 0.8077], ["O", "8j", 0.1003, 0.2684, 0.2865], ["O", "8j", 0.159, 0.3895, 0.7901]], "relaxed_in": "r²SCAN+rVV10", "before_relaxation": {"source": "a measured one from the Crystallography Open Database", "space_group": "C2/m", "cell": {"a": 10.241, "b": 13.405, "c": 4.757, "beta": 105.21}, "sites": [["Zn", "2a", 0, 0, 0], ["Zn", "4g", 0, 0.3852, 0], ["H", "8j", 0.044, 0.236, 0.289], ["H", "8j", 0.116, 0.075, 0.636], ["H", "8j", 0.121, 0.305, 0.436], ["H", "8j", 0.16, 0.129, 0.881], ["As", "4i", 0.3154, 0, 0.3744], ["O", "4i", 0.1498, 0, 0.3754], ["O", "4i", 0.4049, 0, 0.7226], ["O", "8j", 0.0975, 0.1144, 0.8081], ["O", "8j", 0.1, 0.2738, 0.2821], ["O", "8j", 0.1568, 0.3934, 0.7865]]}}, "notes_on_the_results": {"notes": ["DFT reaches this structure both by itself and after a learned potential has taken the relaxation's first steps. No distortion of lower symmetry was looked for, except any that an order of spins or orbitals brings, so the crystal may be unstable against one.", "Through its 6 O, Zn1 shares corners with 2 As. Through its 6 O, Zn2 shares an edge with 1 Zn, and corners with 4 As. Through its 4 O, As shares corners with 5 Zn.", "The strongest bonds, judged by their lengths, form layers, and the shortest contact between those is H–O at 1.81 Å. Between atoms other than H it is O–O at 2.78 Å.", "The formation energy is relative to hcp Zn, H₂ molecules, grey As and O₂ molecules.", "Learned potentials relaxed some other structures of this formula and put them higher, and DFT didn't calculate them, so one may still be lower.", "The relaxed crystal is itself among the listed phases, one from the Materials Project, and the Materials Project or the COD lists a sample in its space group.", "No moments survive from a start with parallel spins.", "The band gap is indirect, from the zone-boundary point k = (1, 0, −0.5) to Γ. The least direct gap lies at Γ. Here k is in the reciprocal axes of the conventional cell."]}, "run_times": {"relaxation_and_ground_state": ["The learned potential PET-MAD, first guess at the structure, which DFT may not use (37 atoms): 16 s on 4 vCPUs (AMD EPYC).", "r²SCAN+rVV10 single point, 2 runs (37 atoms, 36 k-points, spin-polarised): 8 to 10 s each on 16 vCPUs (AMD EPYC).", "r²SCAN+rVV10 relaxation, 4 runs (37 atoms): from 8 s (24 k-points, 4 steps) to 15 s (144 k-points, 2 steps) on 16 vCPUs (AMD EPYC), summing to 52 s.", "r²SCAN+rVV10 single point with band energies, 3 runs (37 atoms, 36 k-points): from 7 s (bands at 19 k-points) to 15 s (bands at 92 k-points) on 16 vCPUs (AMD EPYC), summing to 31 s.", "Together these used 28 vCPU-minutes."]}}